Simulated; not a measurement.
{"formula": "Ba8Pd2As", "space_group": "P-1", "property": "plasma frequency and Fermi velocity", "method": {"name": "r²SCAN+rVV10", "program": "The DFT code and BoltzTraP2 26.3.1", "known_error": "In our tests on 28 metals, its plasma frequencies missed the measured ones by 13% in the median and were mostly too high, most of all in the magnets Fe and FeSn, at 1.7 and 2.6 times the measured."}, "notes": ["BoltzTraP2 interpolated the bands from 1879 irreducible k-points. The sums over the Fermi surface are at 300 K, without spin–orbit coupling. The plasma frequency is Drude's, unscreened. All electrons are taken to have one mean free path λ, which isn't calculated. Correlations that make electrons heavier are left out.", "These are the figures of the magnetic order that is given, and can change much with that order.", "The remaining notes are on the crystal's structure and ground state.", "r²SCAN+rVV10 can give a metal moments that are too large, or that the real one lacks, and can choose the wrong order."], "caution": "The crystal's structure or ground state is in some doubt; see the notes after the results.", "structure": {"cell": {"a": 7.905, "b": 8.128, "c": 8.89, "alpha": 96.23, "beta": 116.06, "gamma": 104.73}, "sites": [["Ba", "2i", 0.0272, 0.7611, 0.6866], ["Ba", "2i", 0.2066, 0.2476, 0.8063], ["Ba", "2i", 0.2807, 0.7596, 0.1926], ["Ba", "2i", 0.4621, 0.2432, 0.316], ["Pd", "2i", 0.2595, 0.001, 0.5184], ["As", "1a", 0, 0, 0]], "relaxed_in": "r²SCAN+rVV10", "starting_structure": "a calculated one from the Alexandria database"}, "values": {"plasma_frequency_eV": 0.99, "rms_fermi_velocity_1e5_m_per_s": 1.68, "resistivity_times_mean_free_path_1e-16_ohm_m2": 94.5, "lowest_plasma_frequency_eV": 0.79, "highest_plasma_frequency_eV": 1.14, "resistivity_times_mean_free_path_along_best_axis_1e-16_ohm_m2": 74.2, "resistivity_times_mean_free_path_along_worst_axis_1e-16_ohm_m2": 131, "spin_polarisation_of_current_percent": -8}, "ground_state": {"method": "r²SCAN+rVV10", "program": "dft", "energy_above_hull_meV_per_atom": 56, "magnetic_order": "ferromagnetic"}, "notes_on_the_results": {"notes": ["The plasma frequency is 1.14 eV at 16° from a, 1.00 at 11° from [101] and 0.79 at 4° from the normal to the ac plane, with a root mean square of 0.99.", "The resistivity times λ is 74.2 × 10⁻¹⁶ Ω m² at 18° from a, 93.9 at 8° from [101] and 131 normal to the ac plane, with a harmonic mean of 94.5.", "The mean plasma frequency is 0.67 eV for the majority spin and 0.73 eV for the minority spin, which add in squares. In these sums the two spins have 0.35 and 0.23 states per eV and atom, with root-mean-square velocities of 1.46 and 1.96 × 10⁵ m/s. With one relaxation time, the current's spin polarisation is 8%, in favour of the minority spin.", "The remaining notes are on the crystal's structure and ground state.", "A distortion to a lower symmetry shifts atoms by up to 0.02 Å, which is averaged out in the structure that is given."]}, "run_times": {"this_property": ["r²SCAN+rVV10 single point with band energies, 9 runs (11 atoms, 210 k-points, spin-polarised): from 2.1 min (bands at 91 k-points) to 9.0 min (bands at 626 k-points) on 16 vCPUs, summing to 33 min.", "BoltzTraP2, band interpolation and Boltzmann transport, 4 runs (11 atoms, 14 bands): from 3 s (91 irreducible k-points) to 16 s (1,879 irreducible k-points) on 4 vCPUs (AMD EPYC), summing to 27 s.", "Together these used 8.8 vCPU-hours."]}}